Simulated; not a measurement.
{"formula": "Ba2MgAsP", "space_group": "Cmc2_1", "property": "Bader charges", "method": {"name": "r²SCAN+rVV10, with Bader's analysis of the density", "program": "our DFT code", "known_error": "In our tests on over 100 crystals, our DFT code's and VASP's mean charges of an element differed by 0.01 e in the median, and by about 0.3 e at most, in perchlorates, where our DFT code's match a calculation with all the electrons."}, "notes": ["Sites are numbered by element in the order of the structure's list, and are given only where an element's atoms differ by 0.05 e or more.", "A Bader charge is not an oxidation state: in a salt it's usually smaller, and in an alloy it also counts how the atoms share the space.", "Our own script averages the atoms' charges, and gives any maximum of the density on a bond between two like atoms of a non-metal or metalloid to those atoms."], "caution": "The crystal's structure or ground state is in some doubt; see the notes after the results.", "values": {"mean_charges_e": {"Ba": 1.29, "Mg": 1.55, "As": -2.01, "P": -2.11}, "charges_of_unlike_sites_e": {"Ba1": 1.25, "Ba2": 1.33}, "mean_basin_volumes_Å3": {"Ba": 29.8, "Mg": 7.7, "As": 42.9, "P": 46.0}}, "structure": {"cell": {"a": 4.509, "b": 17.039, "c": 8.137}, "sites": [["Ba", "4a", 0, 0.0446, 0], ["Ba", "4a", 0, 0.2064, 0.3359], ["Mg", "4a", 0, 0.4058, 0.1432], ["As", "4a", 0, 0.4427, 0.8047], ["P", "4a", 0, 0.1666, 0.7128]], "relaxed_in": "r²SCAN+rVV10", "starting_structure": "a calculated one from the Open Quantum Materials Database"}, "ground_state": {"method": "r²SCAN+rVV10", "program": "our DFT code", "energy_above_hull_meV_per_atom": 1, "magnetic_order": "none"}, "notes_on_the_results": {"notes": ["The remaining notes are on the crystal's structure and ground state.", "At its size, the gap in r²SCAN+rVV10 is typically 20 to 40% too narrow, by our tests, and can be under half the real one."]}, "run_times": {"this_property": ["Our DFT code, r²SCAN+rVV10 single point with Bader charges (10 atoms, 144 k-points): 37 s on 4 vCPUs (AMD EPYC)."]}}